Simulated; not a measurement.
{"formula": "Na2AuBi", "space_group": "Cmcm", "property": "surface energy and band edges", "of": {"face": "(3 1 0)", "termination": "Na, with Bi at 1.61 Å, Na at 1.88 Å and 2 Au at 2.50 Å beneath it as cut"}, "method": {"name": "r²SCAN+rVV10 on a slab, with HSE06 for the band edges that are marked so", "program": "dft", "known_error": "In our tests on ten faces, ionisation energies were on average 0.4 eV off in HSE06 and 0.8 in r²SCAN, and up to 1.1 and 1.7 too low (MgO), and seven faces' affinities 0.3 and 0.4 eV off on average, and up to 0.9 and 1.2; the surface energy is untested."}, "notes": ["The cut isn't flat, but goes round some atoms.", "The slab is bare and stoichiometric. A learned potential (PET-OMat) chose its cut and starting positions, from which r²SCAN+rVV10 relaxed it, with its middle held. A reconstruction may have been missed.", "The remaining notes are on the crystal's structure and ground state.", "The ground state's two gaps alone don't show whether spin–orbit coupling has inverted the bands.", "Without spin–orbit coupling, the gap in r²SCAN+rVV10 of a compound of Pb, Bi or Po can be far wider than the real one, as it is in PbTe and Bi₂Te₃.", "With spin–orbit coupling a gap in r²SCAN+rVV10 is usually too narrow, unless the bands are inverted, so it needn't be nearer the real one than the gap without."], "caution": "Some of these results are doubtful; see the notes after them.", "values": {"surface_energy_J_per_m2": 0.45, "ionisation_energy_eV": 2.65, "electron_affinity_eV": 2.17, "ionisation_energy_hse06_eV": 2.8, "electron_affinity_hse06_eV": 2.15, "gap_at_face_eV": 0.49, "tensile_surface_stress_averaged_over_directions_N_per_m": 0.4, "outer_atoms_move_out_from_slab_middle_A": {"Na": -0.38}}, "structure": {"cell": {"a": 9.35, "b": 7.644, "c": 5.822}, "sites": [["Na", "8g", 0.1798, 0.3265, 0.25], ["Au", "4a", 0, 0, 0], ["Bi", "4c", 0, 0.6913, 0.25]], "relaxed_in": "r²SCAN+rVV10", "starting_structure": "a calculated one from the Materials Project", "slab": {"atoms": 48, "thickness_A": 17.3, "surface_cell": {"a": 5.82, "b": 12.38, "gamma": 90.0}}}, "ground_state": {"method": "r²SCAN+rVV10", "program": "dft", "energy_above_hull_meV_per_atom": 0, "magnetic_order": "none"}, "notes_on_the_results": {"notes": ["The cut breaks 13.9 Na–Bi (3.17 to 3.26 Å) bonds per nm², besides 16.6 Na–Au (3.58 Å) and 13.9 Na–Na (3.40 to 3.94 Å) contacts, for the two new faces together.", "The values leave out spin–orbit coupling, which takes the crystal's gap from 0.49 to 0.24 eV, and can move both band edges. If it inverts the bands, the real face may have states that cross the gap.", "Another cut of this face gives 0.5 J/m².", "The remaining notes are on the crystal's structure and ground state.", "Learned potentials relaxed some other structures of this formula and put them higher, and DFT didn't calculate them, so one may still be lower."]}, "run_times": {"this_property": ["The learned potential PET-OMat, first guess at the structure, which DFT may not use (8 atoms): 7 s on 4 vCPUs (AMD EPYC).", "The learned potential PET-OMat, screening and relaxations of candidate slabs, 3 runs (at most 128 atoms): from 58 s (1 face) to 4.6 min (15 faces) on 16 vCPUs (Intel Xeon), summing to 6.7 min.", "r²SCAN+rVV10 relaxation in a fixed cell, 8 runs (cell with vacuum): from 13 s (24 atoms, 12 k-points, 4 steps) to 47 s (48 atoms, 8 k-points, 4 steps) on 16 vCPUs (AMD EPYC), summing to 4.1 min.", "r²SCAN+rVV10 single point, 10 runs (cell with vacuum): from 14 s (24 atoms, 20 k-points) to 30 s (48 atoms, 15 k-points) on 16 vCPUs (AMD EPYC), summing to 3.4 min.", "r²SCAN+rVV10 single point, 5 runs: from 13 s (8 atoms, 160 k-points) to 19 s (24 atoms, 9 k-points, cell with vacuum) on 4 vCPUs (AMD EPYC), summing to 77 s.", "r²SCAN+rVV10 single point with band energies, 4 runs (cell with vacuum): from 30 s (32 atoms, 25 k-points, bands at 22 k-points) to 54 s (48 atoms, 15 k-points, bands at 18 k-points) on 16 vCPUs (AMD EPYC), summing to 2.9 min.", "r²SCAN+rVV10 single point with band energies (8 atoms, 105 k-points, bands at 1 k-point): 10 s on 4 vCPUs (AMD EPYC).", "HSE06 single point with band energies (8 atoms, 105 k-points, bands at 10 k-points): 29 s on 16 vCPUs (AMD EPYC).", "HSE06 single point, 4 runs (cell with vacuum): from 33 s (24 atoms, 9 k-points) to 2.5 min (32 atoms, 6 k-points) on 16 vCPUs (AMD EPYC), summing to 5.5 min.", "Together these used 6.2 vCPU-hours.", "These runs were for 4 cuts of its faces together."]}}